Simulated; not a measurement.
{"formula": "C15H11N3O3", "space_group": "Cc", "property": "effective masses", "method": {"name": "r²SCAN+rVV10 without spin–orbit coupling or phonons, as the bare bands' conductivity masses, averaged over each edge's carriers at 300 K", "program": "The DFT code and BoltzTraP2 26.3.1"}, "notes": ["A carrier's mass is the harmonic mean over directions.", "The distance to the next band is the least at one k-point, among the states within 0.1 eV of the edge.", "A density-of-states mass gives the effective density of states at 300 K, and can lie under the conductivity mass where a band isn't parabolic.", "Values are capped at 50 mₑ. A heavier mass is only rough, and the interpolation's noise can make it far too light.", "Coordinates of k are in the reciprocal axes of the conventional cell."], "caution": "The crystal's structure or ground state is in some doubt; see the notes after the results.", "structure": {"cell": {"a": 13.214, "b": 4.643, "c": 20.288, "beta": 98.03}, "sites": [["C", "4a", 0, 0.0538, 0], ["C", "4a", 0.0054, 0.2184, 0.7815], ["C", "4a", 0.0287, 0.4503, 0.8252], ["C", "4a", 0.0539, 0.4034, 0.5869], ["C", "4a", 0.0815, 0.1109, 0.7451], ["C", "4a", 0.0974, 0.0697, 0.5043], ["C", "4a", 0.1243, 0.297, 0.5487], ["C", "4a", 0.1488, 0.0269, 0.7153], ["C", "4a", 0.2294, 0.1158, 0.4312], ["C", "4a", 0.3351, 0.2964, 0.3128], ["C", "4a", 0.36, 0.07, 0.3573], ["C", "4a", 0.407, 0.4012, 0.2753], ["C", "4a", 0.4295, 0.4477, 0.0379], ["C", "4a", 0.4568, 0.2179, 0.0805], ["C", "4a", 0.4569, 0.0543, 0.8626], ["H", "4a", 0.0738, 0.4243, 0.1223], ["H", "4a", 0.1035, 0.5483, 0.8296], ["H", "4a", 0.1585, 0.2581, 0.9527], ["H", "4a", 0.2004, 0.3873, 0.5546], ["H", "4a", 0.2072, 0.0445, 0.1875], ["H", "4a", 0.2592, 0.3886, 0.3065], ["H", "4a", 0.2911, 0.2621, 0.9044], ["H", "4a", 0.3533, 0.5359, 0.0335], ["H", "4a", 0.3872, 0.4229, 0.7409], ["H", "4a", 0.4755, 0.2332, 0.8964], ["H", "4a", 0.4797, 0.2716, 0.4652], ["O", "4a", 0.2314, 0.3821, 0.4331], ["O", "4a", 0.2979, 0.2242, 0.1149], ["O", "4a", 0.4041, 0.1115, 0.6532], ["N", "4a", 0.1651, 0.0449, 0.9643], ["N", "4a", 0.2897, 0.0453, 0.8965], ["N", "4a", 0.3817, 0.1029, 0.1189]], "relaxed_in": "r²SCAN+rVV10", "starting_structure": "a measured one from the Crystallography Open Database"}, "values": {"electron_mass_mₑ": 12, "electron_masses_by_direction_mₑ": {"along b": 6.8, "at 3° from a": 10, "at 3° from the normal to the ab plane": "over 50"}, "electron_density_of_states_mass_mₑ": 12, "effective_density_of_conduction_states_at_300_K_per_cm3": 9.8e+20, "conduction_bottom_at": "zone-boundary point k = (0.5, 0.5, −0.5)", "distance_to_the_next_conduction_band_eV": 0.0, "hole_mass_mₑ": 9.9, "hole_masses_by_direction_mₑ": {"along b": 5.0, "at 4° from [10−1]": 13, "at 20° from [101]": 39}, "hole_density_of_states_mass_mₑ": 8.6, "effective_density_of_valence_states_at_300_K_per_cm3": 6.3e+20, "valence_top_at": "near k = (0.11, 0.53, 0.06)", "distance_to_the_next_valence_band_eV": 0.0}, "ground_state": {"method": "r²SCAN+rVV10", "program": "dft", "energy_above_hull_meV_per_atom": 355, "magnetic_order": "none"}, "notes_on_the_results": {"notes": ["Electrons, whose edge lies at the zone-boundary point k = (0.5, 0.5, −0.5): 6.85 mₑ along b, 10.2 at 3° from a and 140 at 3° from the normal to the ab plane, with a harmonic mean of 11.9. Their density-of-states mass, with all bands and valleys, is 11.5 mₑ. At the edge's own wavevector, the next band lies 0.05 eV higher. Among the states within 0.1 eV of the edge, that vertical distance falls to zero.", "The valence band comes within 0.02 eV of its top at the zone-boundary point k = (0.5, 0.5, −0.5) too.", "The remaining notes are on the crystal's structure and ground state.", "Its volume ends 7% smaller than in the measured structure from which it began. The calculation leaves out thermal and zero-point expansion.", "In our tests on crystals of molecules, so narrow a gap in r²SCAN+rVV10 was typically 25 to 40% narrower than HSE06's, which may itself be too narrow."], "on_the_method": {"known_error": "We have no test on crystals of molecules or on bands as narrow as its electrons' and holes', whose masses depend strongly on the functional, and whose real carriers often hop as small polarons."}}, "run_times": {"this_property": ["r²SCAN+rVV10 single point with band energies, 6 runs (64 atoms, 15 k-points): from 11 s (bands at 15 k-points) to 3.3 min (bands at 320 k-points) on 16 vCPUs, summing to 9.0 min.", "BoltzTraP2, band interpolation and Boltzmann transport (64 atoms, 4 bands, 179 irreducible k-points): 3 s on 4 vCPUs (Intel Xeon).", "Together these used 2.4 vCPU-hours."]}}